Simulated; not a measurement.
{"formula": "Y2Ni3Zn", "space_group": "Fmmm", "property": "electric field gradients and quadrupole couplings", "method": {"name": "r²SCAN", "program": "our DFT code", "known_error": "In our tests on 74 crystals, none a known magnet or with a U, 83 quadrupole couplings lay typically 10% from the measured ones, but small ones can be far off, and in four salts with nearly degenerate d orbitals Fe's Mössbauer splittings were mostly 1.6 to 3 times too large."}, "notes": ["The gradients are for atoms at rest. Vzz is the tensor's principal value of largest size. A coupling is the size of eQVzz/h, for the isotope's tabulated quadrupole moment Q (Stone, IAEA, INDC(NDS)-0833, 2021). A site's number counts its element's sites in the structure's order.", "The gradients are those of the magnetic state, whose order, uneven filling of the orbitals or slight distortion can give a site a gradient or an asymmetry that the structure's symmetry forbids. Where it makes a site's atoms differ, the largest is given. An NQR line leaves out the hyperfine field of that order, which would split it."], "caution": "Some of these results are doubtful; see the notes after them.", "structure": {"cell": {"a": 7.443, "b": 8.135, "c": 14.041}, "sites": [["Y", "8f", 0.25, 0.25, 0.25], ["Y", "8g", 0.2485, 0, 0], ["Ni", "8i", 0, 0, 0.1643], ["Ni", "16m", 0, 0.2461, 0.0822], ["Zn", "8i", 0, 0, 0.3335]], "relaxed_in": "r²SCAN", "starting_structure": "a calculated one from the Alexandria database"}, "values": {"sites": {"Y1": {"Vzz_1e21_V_per_m2": -4.05, "asymmetry": 0.38}, "Y2": {"Vzz_1e21_V_per_m2": -4.46, "asymmetry": 0.31}, "Ni1": {"Vzz_1e21_V_per_m2": -1.07, "asymmetry": 0.61, "isotope": "61Ni", "quadrupole_coupling_size_MHz": 4.19, "highest_NQR_line_MHz": 2.22}, "Ni2": {"Vzz_1e21_V_per_m2": -0.7, "asymmetry": 0.01, "isotope": "61Ni", "quadrupole_coupling_size_MHz": 2.75, "highest_NQR_line_MHz": 1.37}, "Zn": {"Vzz_1e21_V_per_m2": 7.72, "asymmetry": 0.04, "Vzz_axis": "along a", "isotope": "67Zn", "quadrupole_coupling_size_MHz": 22.8, "highest_NQR_line_MHz": 6.83}}}, "ground_state": {"method": "r²SCAN", "program": "our DFT code", "energy_above_hull_meV_per_atom": 77, "magnetic_order": "ferromagnetic", "kind_of_order_is_decided_in_this_method": false}, "notes_on_the_results": {"notes": ["The gradient at Ni1 and Ni2 is less sure than the known error says. In our repeats of gradients over 0.3 × 10²¹ V/m² that passed our other checks, our DFT code's and VASP's sizes differed by over a quarter at 17 of 48 sites of Ni and 12 of 44 of Ir, against 4% of all others.", "At Y1, Y2, Ni1 and Ni2, a coarser mesh of k-points may change the gradient by up to a quarter, or by 0.04 × 10²¹ V/m² where it is small.", "The remaining notes are on the crystal's structure and ground state.", "The magnetic order is undecided, since the lowest states are too close to rank with confidence. DFT often gives a metal weak moments that the real one lacks, so this one's may not be real."]}, "run_times": {"this_property": ["Our DFT code, r²SCAN single point with electric field gradients, 2 runs (12 atoms, spin-polarised): 60 s (432 k-points) and 97 s (972 k-points) on 16 vCPUs (Intel Xeon)."]}}